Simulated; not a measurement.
{"formula": "BaLaAuTeSe2", "space_group": "Cmcm", "property": "Seebeck coefficient against doping and temperature", "of": {"carriers": "holes"}, "method": {"name": "Boltzmann equation at a constant relaxation time, on HSE06's bands with spin–orbit coupling, as our own script fitted them to its levels and r²SCAN's", "program": "The DFT code and BoltzTraP2 26.3.1", "known_error": "In our only tests with gaps over 1 eV in r²SCAN, on three oxides and TiCoSb, whose gaps reach 2.2 eV, it fell short of all 14 measured coefficients, typically by a third. Our checks add no k-points between the lines that a note describes, so a value can occasionally be off by several times what they show, above all where many bands cross near an edge, as in a supercell."}, "notes": ["Each mass is that of one parabolic band with as many holes and the same conductivity or Seebeck coefficient.", "While one sign of carrier conducts, the coefficient depends on how the relaxation time changes with energy, and not on its length. The second set of values has scattering in proportion to the density of states, which in doped crystals missed measurements by more, nearly always falling short, and sometimes had the wrong sign.", "The highest power factor is sought among the dopings of 10¹⁷ to 10²¹ per cm³ that give the coefficient the carriers' own sign, and leave the Fermi level within 0.5 eV of the gap.", "Doping only moves the Fermi level in the static crystal's bands, which is crude at 10²¹ per cm³. Phonon drag and polarons are left out, and whether the crystal can be so doped or so heated isn't calculated.", "The remaining notes are on the crystal's structure and ground state.", "The gap in r²SCAN+rVV10 is typically 20 to 30% too narrow, by our tests."], "caution": "Some of these results are doubtful; see the notes after them.", "values": {"net_doping_per_cm3": [1e+18, 1e+19, 1e+20, 1e+21], "seebeck_coefficient_microvolt_per_K": {"300 K": [462, 270, 112, 28], "600 K": [562, 365, 180, 56], "900 K": [618, 420, 229, 81]}, "seebeck_coefficient_with_scattering_by_density_of_states_microvolt_per_K": {"300 K": [389, 199, 65, -5], "600 K": [495, 300, 125, 4], "900 K": [554, 356, 169, 21]}, "seebeck_coefficient_by_axis_microvolt_per_K": {"a": {"300 K": [461, 269, 111, 27], "600 K": [560, 363, 178, 55], "900 K": [616, 418, 227, 84]}, "b": {"300 K": [413, 219, 52, 68], "600 K": [512, 316, 145, 112], "900 K": [610, 415, 242, 151]}, "c": {"300 K": [469, 277, 117, 28], "600 K": [569, 372, 186, 53], "900 K": [622, 424, 232, 70]}}, "conductivity_over_relaxation_time_1e18_per_ohm_m_s": {"300 K": [0.054, 0.52, 4.4, 25], "600 K": [0.043, 0.42, 3.9, 24], "900 K": [0.036, 0.35, 3.3, 23]}, "conductivity_over_relaxation_time_by_axis_1e18_per_ohm_m_s": {"a": {"300 K": [0.11, 1.0, 8.8, 46], "600 K": [0.084, 0.83, 7.5, 45], "900 K": [0.069, 0.69, 6.5, 43]}, "b": {"300 K": [0.0054, 0.049, 0.25, 1.6], "600 K": [0.0028, 0.027, 0.19, 1.6], "900 K": [0.002, 0.02, 0.17, 1.6]}, "c": {"300 K": [0.049, 0.48, 4.3, 28], "600 K": [0.041, 0.41, 3.8, 26], "900 K": [0.036, 0.35, 3.4, 23]}}, "undoped_seebeck_coefficient_microvolt_per_K": {"900 K": 36}, "undoped_seebeck_coefficient_with_scattering_by_density_of_states_microvolt_per_K": {"900 K": 172}, "undoped_seebeck_coefficient_by_axis_microvolt_per_K": {"a": {"900 K": 36}, "b": {"900 K": -853}, "c": {"900 K": 295}}, "undoped_conductivity_over_relaxation_time_1e18_per_ohm_m_s": {"900 K": 0.00025}, "undoped_conductivity_over_relaxation_time_by_axis_1e18_per_ohm_m_s": {"a": {"900 K": 0.00048}, "b": {"900 K": 5.9e-05}, "c": {"900 K": 0.0002}}, "undoped_carriers_of_each_sign_per_cm3": {"900 K": 3600000000000000.0}, "fermi_level_below_the_valence_band_top_eV": {"300 K": [-0.07, -0.01, 0.08, 0.33], "600 K": [-0.21, -0.09, 0.05, 0.32], "900 K": [-0.37, -0.19, 0.0, 0.29]}, "conductivity_mass_in_electron_masses": {"300 K": [0.52, 0.54, 0.63, 1.1], "600 K": [0.66, 0.67, 0.73, 1.2], "900 K": [0.79, 0.79, 0.84, 1.2]}, "seebeck_mass_in_electron_masses": {"300 K": [0.78, 0.8, 0.89, 0.93], "600 K": [0.85, 0.85, 0.87, 0.94], "900 K": [0.87, 0.87, 0.88, 0.94]}, "highest_power_factor_over_relaxation_time_1e10_W_per_m_K2_s": {"300 K": 5.7, "600 K": 13, "900 K": 20}, "doping_at_that_power_factor_per_cm3": {"300 K": 6e+19, "600 K": 1e+20, "900 K": 3e+20}, "seebeck_coefficient_at_that_power_factor_microvolt_per_K": {"300 K": 139, "600 K": 160, "900 K": 160}, "gap_of_these_bands_eV": 1.65}, "structure": {"cell": {"a": 4.371, "b": 14.642, "c": 11.563}, "sites": [["Ba", "4c", 0, 0.2272, 0.25], ["La", "4a", 0, 0, 0], ["Au", "4c", 0, 0.5272, 0.25], ["Te", "4c", 0, 0.9084, 0.25], ["Se", "8f", 0, 0.3656, 0.5664]], "relaxed_in": "r²SCAN+rVV10", "starting_structure": "a calculated one from the Open Quantum Materials Database"}, "ground_state": {"method": "r²SCAN+rVV10", "program": "dft", "energy_above_hull_meV_per_atom": 62, "magnetic_order": "none"}, "notes_on_the_results": {"notes": ["The bands are r²SCAN's, corrected by a fit to HSE06's own levels at 36 k-points. Near the edges the fit misses a point that is left out of it by about 7 meV, on average.", "The bands have a gap of 1.65 eV, against a gap of 1.37 eV in r²SCAN with spin–orbit coupling. HSE06 places f bands only roughly, so these results would be unreliable if the narrow f bands of La lay near a band edge, which this calculation doesn't tell.", "Within 0.3 eV of their top, the valence bands have maxima at Γ (one valley) and at Γ (one valley, 0.26 eV lower).", "The sums count the calculated bands' states within 1.2 eV of the band edges, with BoltzTraP2's limit on the Fermi function's argument (fd._FD_XMAX) set to 60. For the second set, our script finds the mean squared velocity at each energy in bins of 0.005 meV, on up to eight randomly shifted k-meshes.", "BoltzTraP2 interpolated the bands from 255 k-points that symmetry leaves distinct, and misses further points near the edges by about 1 meV. The crystal's lattice planes lie up to 11.6 Å apart, so each k-point near a band edge was put on a line of 12 across the zone, at right angles to those planes. As a check, the sums were repeated with lines of half as many, and with a Fourier series that is smoother from one line to the next, each time with other random shifts. That changes the given tables of Seebeck coefficients and conductivities by 4% or less, with a coefficient's size taken as at least 86 μV/K and at most 500.", "The undoped values hang on the gap, and the coefficient above all on the assumption that electrons and holes have the same relaxation time. At 900 K they hold only for a perfect crystal, since a real one's defects can outnumber so few carriers. At 300 and 600 K so few carriers cross the gap that they aren't given.", "The values without an axis are for grains of all orientations side by side. It can conduct under 5% as well along b as it does at best, so the coefficient there is of little use."]}, "run_times": {"this_property": ["r²SCAN single point, 2 runs (12 atoms): 12 s (24 k-points) and 22 s (120 k-points) on 4 vCPUs (AMD EPYC).", "r²SCAN single point with band energies (12 atoms, 24 k-points, bands at 57 k-points): 11 s on 16 vCPUs (AMD EPYC).", "r²SCAN single point with band energies (12 atoms, 24 k-points, bands at 12 k-points): 21 s on 4 vCPUs (AMD EPYC).", "r²SCAN+SOC single point with band energies, 5 runs (12 atoms, 24 k-points): from 22 s (bands at 28 k-points) to 46 s (bands at 36 k-points) on 16 vCPUs, summing to 2.9 min.", "Gaussian-process model of a hybrid's correction to the bands, 3 runs: 1 s each on 4 vCPUs (AMD EPYC), summing to 3 s.", "HSE06+SOC single point with band energies, 3 runs (12 atoms, 12 k-points, light settings): from 2.0 min (bands at 9 k-points) to 2.7 min (bands at 12 k-points) on 32 vCPUs (Intel Xeon), summing to 7.0 min.", "r²SCAN+SOC single point with band energies, 2 runs (12 atoms, 24 k-points, bands at 68 k-points): 78 s to 1.7 min each on 16 vCPUs (Intel Xeon).", "BoltzTraP2, band interpolation and Boltzmann transport, 3 runs (12 atoms, 10 bands): from 12 s (255 irreducible k-points) to 13 s (205 irreducible k-points) on 4 vCPUs (AMD EPYC), summing to 37 s.", "BoltzTraP2, band interpolation and search for valleys (12 atoms, 10 bands, 125 irreducible k-points): 4 s on 4 vCPUs (AMD EPYC).", "Together these used 5.5 vCPU-hours."]}}